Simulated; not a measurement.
{"material": "V₃Si on GaSb(001)", "family": "semiconductors under one contact", "design": {"semiconductor": "GaSb", "face": "(001)", "contact": "V3Si"}, "name": "V₃Si on GaSb(001)", "semiconductor": "GaSb", "semiconductor_face": "(001)", "contact": "V3Si", "contact_structure": "A15", "contact_space_group": "Pm-3n", "spin": "none, so any magnetic order is left out", "terminating_element": null, "segregated_element": null, "method": "Periodic cells of alternating semiconductor and contact, each with two interfaces and its own orientation of the contact, which takes the strain. The learned potential PET-MAD chose each cell's endings and arrangement. Our DFT code then relaxed all but the semiconductor's middle in r²SCAN (PAW, 480 eV). A barrier joins r²SCAN's Fermi level to the bulk's HSE06 band edges through the electrostatic potential in that middle, with spin–orbit coupling in the valence edge. It and the interface energy are means of the cell's two interfaces. The interface energy is against the bulk semiconductor and the strained contact, whose strain energy is the learned potential's, at the chemical potentials given, which are in the middle of any range that is left free, and against the pure element for any added atoms. That with no reservoir has each cell at the potentials that favour it least, of those that the two crystals allow. A relaxation has settled once its forces are under 0.12 eV/Å and the next step promises under 0.03 eV, or once they are under 0.35 eV/Å and two steps have gained under 0.03 eV.", "check_against_measurements": {"summary": "The calculated electron barriers were compared with 84 published values, for cleanly laid metals and a few silicides on 16 semiconductors, and their difference between two semiconductors under one contact was 0.42 eV off (root mean square), or 0.38 eV without two partly finished cases. Diamond, SiC, GaN and ZnO were then set aside, as their barriers had been 0.6 to 1.2 eV off in separate checks of changing the contact, and on the other eleven it was 0.30 eV off, against 0.58 eV for predicting none, with barriers that were 0.16 eV too low on average, and nearly 0.4 eV on ZnS, ZnTe and CdTe. The difference between two contacts on one III–V crystal was worse than predicting none, and so was that between two nitrides or other such compounds on Si or Ge. On Ge, counting a later comparison, six of the seven contacts that were calculated under 0.35 eV measure 0.49 to 0.60. The ordered alloys, InAs, GaSb, AlSb, AlP, BP, BAs, BeTe, CdSe, the polar faces of CdS, compound contacts on any of these but Si and Ge, hole barriers, interface energies and the effect of changing the face are unchecked.", "properties": {"electron barrier": {"bar": "missed, with an error in a change of 0.42 eV, against a bar of 0.40 and 1.50 for predicting no change, once two partly finished cases are counted", "least_change_taken_as_resolved": "0.45 eV"}}, "failed": {"a barrier's change between two contacts on one III–V crystal": "an error in a change of 0.22 eV, against a bar of 0.40 and 0.17 for predicting no change", "a barrier's change between two nitrides or other such compounds on Si or Ge": "an error in a change of 0.36 eV, against a bar of 0.40 and 0.26 for predicting no change"}}, "notes": ["with one cell, the barrier is that of the arrangement found, and another search could give a different one", "every interface is clean and at 0 K; the search lets the outer 3 to 4 Å of each crystal mix, which for a reactive metal can take up most or all of the contact, as that may be only 11 Å thick", "the search is short and can miss the lowest arrangement, and the barriers have no image lowering or band bending", "the k-mesh is shifted to leave out the zone's centre, so states at a band's very edge aren't sampled; a negative barrier means that the Fermi level lies in the band, and its size is rough", "VASP supplied the band edges' small steps from the k-mesh to the true extrema, and the spin–orbit shift"], "electron_barrier_eV": 0.29, "hole_barrier_eV": 0.24, "hse06_band_gap_eV": 0.54, "interface_energy_J_per_m2": 1.33, "interface_energy_with_no_reservoir_J_per_m2": 1.42, "values_are": "means over the cells", "cells_without_a_result": 0, "barrier_standard_error_eV": 0.14, "barrier_standard_error_is": "from the 0.14 eV by which such a contact's cells usually scatter", "chemical_potentials_against_the_elements_eV": {"Ga": -0.23, "Sb": -0.23, "V": -0.34, "Si": -1.01}, "cells": [{"contact_face": "(100)", "contact_strains_percent": [3.6, 3.6], "area_angstrom2": 94.0, "formula": "Ga42Sb45Si27V80", "electron_barrier_eV": 0.29, "hole_barrier_eV": 0.24, "interface_energy_J_per_m2": 1.33, "k_mesh": [4, 4, 1], "largest_force_eV_per_angstrom": 0.045, "relaxation_settled": true, "thickest_mixed_layer_angstrom": 0.0, "contact_atoms": 107, "contact_atoms_over_3.6_angstrom_from_the_semiconductors": 74, "structure_from_the_learned_potential": {"lattice_angstrom": [[4.336, 8.672, 0.0], [-8.672, 4.336, 0.0], [5.134, 0.222, 41.376]], "species": ["V", "V", "V", "V", "V", "V", "V", "Si", "Si", "V", "Si", "Si", "V", "V", "V", "V", "Si", "Si", "V", "V", "Si", "V", "V", "V", "V", "V", "V", "Sb", "Sb", "Sb", "Sb", "Ga", "Ga", "Ga", "Ga", "Ga", "Sb", "Sb", "Sb", "Sb", "Sb", "Sb", "Ga", "Ga", "Ga", "Ga", "Ga", "Sb", "Sb", "Sb", "Sb", "Sb", "Ga", "Ga", "Ga", "Ga", "Ga", "Sb", "Sb", "Sb", "Sb", "Sb", "Ga", "Ga", "Ga", "Ga", "Ga", "Sb", "Sb", "Sb", "Sb", "Sb", "Ga", "Ga", "Ga", "Ga", "Ga", "Sb", "Sb", "Sb", "Sb", "Sb", "Ga", "Ga", "Ga", "Ga", "Ga", "Sb", "Sb", "Sb", "Sb", "Sb", "Ga", "Ga", "Ga", "Ga", "Ga", "Sb", "Sb", "Sb", "Sb", "Sb", "Ga", "Ga", "Sb", "Ga", "Ga", "Ga", "Ga", "Ga", "Sb", "Sb", "Sb", "Sb", "V", "V", "V", "V", "V", "V", "V", "V", "Si", "Si", "Si", "Si", "V", "V", "V", "V", "Si", "Si", "Si", "Si", "V", "V", "V", "V", "V", "V", "V", "V", "V", "V", "V", "V", "V", "V", "V", "V", "V", "V", "V", "V", "Si", "Si", "Si", "Si", "V", "V", "V", "V", "V", "V", "V", "V", "V", "V", "V", "V", "Si", "Si", "Si", "Si", "V", "V", "V", "V", "V", "V", "V", "V", "V", "V", "V", "V", "Si", "Si", "Si", "Si", "V", "V", "V", "V"], "cartesian_positions_angstrom": [[-2.158, 3.196, -16.706], [-6.498, 5.348, -16.714], [-3.265, 11.762, -16.698], [1.072, 9.598, -16.691], [0.028, 7.515, -16.616], [-1.117, 5.282, -16.617], [-5.435, 7.453, -16.618], [0.537, 3.16, -16.639], [-3.797, 5.338, -16.611], [-4.301, 9.664, -16.597], [2.719, 7.451, -16.586], [-1.625, 9.619, -16.571], [-0.552, 0.969, -15.549], [-4.897, 3.15, -15.534], [1.712, 5.281, -15.35], [-2.749, 7.507, -15.224], [-2.698, 2.066, -14.56], [-7.08, 4.223, -14.543], [-5.072, 5.81, -14.451], [-7.1, 6.853, -14.422], [-4.905, 8.576, -14.395], [-0.623, 3.584, -14.415], [-2.78, 4.672, -14.398], [1.745, 8.108, -14.345], [-0.43, 9.212, -14.333], [-2.68, 10.286, -14.333], [-4.82, 11.31, -14.291], [-0.454, 6.361, -14.136], [-4.716, 3.169, -12.866], [-0.466, 1.134, -12.856], [-3.52, 6.508, -12.491], [-1.919, 8.701, -12.314], [0.846, 9.237, -12.13], [-1.729, 3.983, -12.142], [2.304, 6.618, -12.016], [-6.337, 6.486, -11.935], [-3.605, 10.828, -11.799], [2.152, 4.362, -10.321], [-6.557, 4.386, -10.193], [2.066, 8.545, -9.92], [-2.081, 8.004, -9.713], [-2.098, 4.948, -9.715], [-4.451, 8.666, -8.573], [-4.448, 4.352, -8.503], [-8.625, 4.433, -8.519], [0.167, 4.348, -8.479], [0.042, 8.584, -8.277], [-0.003, 10.856, -6.929], [-4.386, 6.526, -6.92], [-4.34, 10.86, -6.997], [0.006, 2.201, -6.922], [0.038, 6.425, -6.809], [2.168, 6.504, -5.366], [-2.168, 2.168, -5.366], [-2.168, 6.504, -5.366], [-2.168, 10.84, -5.366], [-6.504, 6.504, -5.366], [2.168, 8.672, -3.833], [-2.168, 4.336, -3.833], [-2.168, 8.672, -3.833], [-6.504, 4.336, -3.833], [-6.504, 8.672, -3.833], [-4.336, 8.672, -2.3], [0.0, 0.0, -2.3], [0.0, 4.336, -2.3], [0.0, 8.672, -2.3], [-4.336, 4.336, -2.3], [-4.336, 10.84, -0.766], [0.0, 2.168, -0.766], [0.0, 6.504, -0.766], [0.0, 10.84, -0.766], [-4.336, 6.504, -0.766], [-2.168, 6.504, 0.766], [-2.168, 10.84, 0.766], [-6.504, 6.504, 0.766], [2.168, 6.504, 0.766], [-2.168, 2.168, 0.766], [-2.168, 8.672, 2.3], [-6.504, 4.336, 2.3], [-6.504, 8.672, 2.3], [2.168, 8.672, 2.3], [-2.168, 4.336, 2.3], [0.0, 4.336, 3.833], [0.0, 8.672, 3.833], [-4.336, 4.336, 3.833], [-4.336, 8.672, 3.833], [0.0, 0.0, 3.833], [0.0, 6.504, 5.366], [0.0, 10.84, 5.366], [-4.336, 6.504, 5.366], [-4.336, 10.84, 5.366], [0.0, 2.168, 5.366], [-6.506, 6.505, 6.932], [2.22, 6.527, 6.956], [-2.142, 2.267, 6.89], [-2.194, 6.346, 6.924], [-2.195, 10.871, 6.914], [-7.083, 4.362, 8.386], [-2.242, 8.622, 8.325], [2.738, 8.796, 8.384], [-2.711, 4.235, 8.527], [2.139, 4.323, 8.535], [0.173, 8.984, 9.385], [-0.329, 4.503, 9.487], [-0.488, 6.794, 10.908], [-2.87, 8.297, 10.984], [-7.104, 4.599, 11.05], [-5.479, 8.458, 11.053], [-1.098, 0.602, 11.079], [-3.348, 1.899, 11.152], [-1.754, 10.691, 11.654], [2.399, 6.787, 11.684], [-4.153, 5.356, 11.847], [0.247, 3.385, 11.928], [0.307, 0.755, 13.317], [-4.133, 8.117, 13.315], [-1.941, 1.813, 13.349], [-1.89, 7.106, 13.338], [-4.051, 2.857, 13.428], [-6.271, 3.999, 13.448], [0.247, 6.081, 13.448], [-6.261, 9.168, 13.462], [0.281, 8.826, 13.504], [-1.91, 4.461, 13.526], [-4.078, 10.939, 13.519], [-6.233, 6.584, 13.548], [-1.915, 9.857, 14.37], [2.417, 7.697, 14.365], [-4.071, 5.532, 14.547], [0.259, 3.372, 14.572], [-0.845, 1.18, 15.606], [-2.985, 7.714, 15.603], [-5.181, 3.349, 15.656], [1.357, 5.549, 15.667], [-0.302, 7.67, 15.659], [-3.538, 12.076, 15.66], [-4.631, 9.82, 15.666], [-2.471, 3.335, 15.688], [0.817, 9.915, 15.682], [-1.353, 5.576, 15.694], [-5.679, 7.724, 15.711], [-6.82, 5.493, 15.717], [2.425, 7.711, 16.743], [-1.914, 9.858, 16.74], [0.255, 3.356, 16.811], [-4.076, 5.542, 16.801], [0.269, 0.63, 17.925], [-4.058, 2.799, 17.935], [2.462, 4.987, 17.939], [-1.882, 7.159, 17.92], [-1.941, 1.74, 17.927], [-6.285, 3.908, 17.936], [0.234, 6.102, 17.936], [-4.093, 8.265, 17.922], [-4.082, 10.952, 17.925], [0.254, 8.783, 17.93], [-6.249, 6.614, 17.961], [-1.915, 4.449, 17.95], [2.424, 7.704, 19.068], [-1.914, 9.87, 19.065], [0.251, 3.364, 19.061], [-4.08, 5.532, 19.057], [-3.53, 12.06, 20.209], [0.808, 9.892, 20.209], [-5.692, 7.736, 20.199], [-1.356, 5.568, 20.195], [-6.811, 5.496, 20.201], [-2.472, 3.329, 20.197], [-4.634, 9.846, 20.208], [-0.299, 7.678, 20.207], [-0.833, 1.194, 20.21], [-5.169, 3.36, 20.209], [1.338, 5.535, 20.205], [-2.998, 7.704, 20.198], [2.427, 7.699, 21.35], [-1.91, 9.867, 21.355], [0.256, 3.362, 21.351], [-4.081, 5.531, 21.346], [0.271, 0.621, 22.488], [-4.06, 2.789, 22.481], [2.455, 5.001, 22.476], [-1.876, 7.162, 22.462], [-1.94, 1.729, 22.493], [-6.28, 3.899, 22.485], [0.24, 6.108, 22.471], [-4.101, 8.276, 22.465], [-4.088, 10.956, 22.5], [0.267, 8.782, 22.496], [-6.251, 6.613, 22.44], [-1.914, 4.443, 22.436], [2.43, 7.709, 23.722], [-1.906, 9.877, 23.687], [0.251, 3.358, 23.595], [-4.085, 5.525, 23.584]]}, "structure_relaxed_in_r2scan": {"lattice_angstrom": [[4.336, 8.672, 0.0], [-8.672, 4.336, 0.0], [5.131, 0.2, 41.385]], "species": ["V", "V", "V", "V", "V", "V", "V", "Si", "Si", "V", "Si", "Si", "V", "V", "V", "V", "Si", "Si", "V", "V", "Si", "V", "V", "V", "V", "V", "V", "Sb", "Sb", "Sb", "Sb", "Ga", "Ga", "Ga", "Ga", "Ga", "Sb", "Sb", "Sb", "Sb", "Sb", "Sb", "Ga", "Ga", "Ga", "Ga", "Ga", "Sb", "Sb", "Sb", "Sb", "Sb", "Ga", "Ga", "Ga", "Ga", "Ga", "Sb", "Sb", "Sb", "Sb", "Sb", "Ga", "Ga", "Ga", "Ga", "Ga", "Sb", "Sb", "Sb", "Sb", "Sb", "Ga", "Ga", "Ga", "Ga", "Ga", "Sb", "Sb", "Sb", "Sb", "Sb", "Ga", "Ga", "Ga", "Ga", "Ga", "Sb", "Sb", "Sb", "Sb", "Sb", "Ga", "Ga", "Ga", "Ga", "Ga", "Sb", "Sb", "Sb", "Sb", "Sb", "Ga", "Ga", "Sb", "Ga", "Ga", "Ga", "Ga", "Ga", "Sb", "Sb", "Sb", "Sb", "V", "V", "V", "V", "V", "V", "V", "V", "Si", "Si", "Si", "Si", "V", "V", "V", "V", "Si", "Si", "Si", "Si", "V", "V", "V", "V", "V", "V", "V", "V", "V", "V", "V", "V", "V", "V", "V", "V", "V", "V", "V", "V", "Si", "Si", "Si", "Si", "V", "V", "V", "V", "V", "V", "V", "V", "V", "V", "V", "V", "Si", "Si", "Si", "Si", "V", "V", "V", "V", "V", "V", "V", "V", "V", "V", "V", "V", "Si", "Si", "Si", "Si", "V", "V", "V", "V"], "cartesian_positions_angstrom": [[-2.149, 3.196, -16.716], [-6.505, 5.336, -16.709], [-3.249, 11.805, -16.711], [1.091, 9.626, -16.695], [0.019, 7.506, -16.618], [-1.101, 5.332, -16.611], [-5.42, 7.489, -16.61], [0.542, 3.166, -16.667], [-3.797, 5.361, -16.631], [-4.298, 9.665, -16.587], [2.724, 7.454, -16.595], [-1.618, 9.63, -16.586], [-0.562, 0.979, -15.534], [-4.906, 3.176, -15.526], [1.708, 5.255, -15.356], [-2.724, 7.538, -15.189], [-2.704, 2.097, -14.62], [-7.097, 4.236, -14.594], [-5.084, 5.814, -14.422], [-7.091, 6.887, -14.413], [-4.919, 8.595, -14.415], [-0.607, 3.609, -14.4], [-2.739, 4.674, -14.412], [1.743, 8.145, -14.335], [-0.405, 9.232, -14.313], [-2.673, 10.302, -14.301], [-4.807, 11.331, -14.254], [-0.415, 6.375, -14.161], [-4.701, 3.174, -12.852], [-0.475, 1.17, -12.834], [-3.476, 6.484, -12.504], [-1.869, 8.724, -12.261], [0.929, 9.31, -12.102], [-1.768, 4.047, -12.135], [2.311, 6.614, -12.005], [-6.302, 6.478, -11.945], [-3.608, 10.817, -11.727], [2.156, 4.359, -10.341], [-6.614, 4.4, -10.193], [2.031, 8.471, -9.878], [-2.089, 7.974, -9.697], [-2.119, 4.941, -9.686], [-4.462, 8.644, -8.568], [-4.487, 4.346, -8.497], [-8.672, 4.428, -8.505], [0.176, 4.35, -8.484], [0.016, 8.57, -8.238], [-0.003, 10.854, -6.918], [-4.4, 6.513, -6.913], [-4.338, 10.848, -6.992], [0.0, 2.203, -6.914], [0.042, 6.408, -6.796], [2.168, 6.504, -5.366], [-2.168, 2.168, -5.366], [-2.168, 6.504, -5.366], [-2.168, 10.84, -5.366], [-6.504, 6.504, -5.366], [2.168, 8.672, -3.833], [-2.168, 4.336, -3.833], [-2.168, 8.672, -3.833], [-6.504, 4.336, -3.833], [-6.504, 8.672, -3.833], [-4.336, 8.672, -2.3], [0.0, 0.0, -2.3], [0.0, 4.336, -2.3], [0.0, 8.672, -2.3], [-4.336, 4.336, -2.3], [-4.336, 10.84, -0.766], [0.0, 2.168, -0.766], [0.0, 6.504, -0.766], [0.0, 10.84, -0.766], [-4.336, 6.504, -0.766], [-2.168, 6.504, 0.766], [-2.168, 10.84, 0.766], [-6.504, 6.504, 0.766], [2.168, 6.504, 0.766], [-2.168, 2.168, 0.766], [-2.168, 8.672, 2.3], [-6.504, 4.336, 2.3], [-6.504, 8.672, 2.3], [2.168, 8.672, 2.3], [-2.168, 4.336, 2.3], [0.0, 4.336, 3.833], [0.0, 8.672, 3.833], [-4.336, 4.336, 3.833], [-4.336, 8.672, 3.833], [0.0, 0.0, 3.833], [0.0, 6.504, 5.366], [0.0, 10.84, 5.366], [-4.336, 6.504, 5.366], [-4.336, 10.84, 5.366], [0.0, 2.168, 5.366], [-6.513, 6.516, 6.93], [2.221, 6.513, 6.962], [-2.142, 2.261, 6.878], [-2.193, 6.349, 6.924], [-2.209, 10.864, 6.908], [-7.089, 4.355, 8.386], [-2.269, 8.628, 8.33], [2.779, 8.79, 8.366], [-2.728, 4.226, 8.502], [2.085, 4.33, 8.537], [0.163, 9.02, 9.351], [-0.375, 4.57, 9.518], [-0.443, 6.858, 10.874], [-2.9, 8.25, 10.956], [-7.097, 4.595, 11.04], [-5.513, 8.453, 11.028], [-1.09, 0.638, 11.026], [-3.335, 1.949, 11.117], [-1.734, 10.665, 11.649], [2.429, 6.802, 11.693], [-4.11, 5.372, 11.859], [0.26, 3.378, 11.93], [0.322, 0.745, 13.29], [-4.14, 8.094, 13.299], [-1.947, 1.799, 13.325], [-1.889, 7.081, 13.299], [-4.042, 2.829, 13.408], [-6.28, 4.014, 13.421], [0.249, 6.085, 13.41], [-6.225, 9.162, 13.448], [0.286, 8.808, 13.516], [-1.904, 4.455, 13.546], [-4.072, 10.933, 13.539], [-6.218, 6.58, 13.617], [-1.918, 9.833, 14.35], [2.431, 7.72, 14.354], [-4.059, 5.528, 14.553], [0.275, 3.36, 14.582], [-0.849, 1.173, 15.617], [-2.972, 7.708, 15.611], [-5.18, 3.351, 15.664], [1.364, 5.545, 15.669], [-0.281, 7.691, 15.65], [-3.54, 12.046, 15.65], [-4.615, 9.836, 15.651], [-2.465, 3.355, 15.673], [0.794, 9.883, 15.669], [-1.359, 5.547, 15.685], [-5.682, 7.685, 15.728], [-6.812, 5.519, 15.725], [2.427, 7.696, 16.74], [-1.907, 9.857, 16.73], [0.255, 3.353, 16.804], [-4.079, 5.538, 16.814], [0.278, 0.61, 17.925], [-4.054, 2.779, 17.93], [2.479, 4.989, 17.932], [-1.869, 7.148, 17.914], [-1.952, 1.74, 17.93], [-6.293, 3.889, 17.938], [0.231, 6.105, 17.928], [-4.095, 8.269, 17.923], [-4.076, 10.944, 17.923], [0.256, 8.779, 17.933], [-6.243, 6.605, 17.971], [-1.912, 4.443, 17.94], [2.429, 7.701, 19.073], [-1.913, 9.867, 19.074], [0.26, 3.358, 19.089], [-4.071, 5.518, 19.109], [-3.527, 12.054, 20.209], [0.818, 9.885, 20.217], [-5.69, 7.738, 20.199], [-1.339, 5.562, 20.192], [-6.811, 5.488, 20.204], [-2.467, 3.316, 20.192], [-4.634, 9.845, 20.211], [-0.288, 7.671, 20.217], [-0.829, 1.179, 20.206], [-5.167, 3.346, 20.213], [1.349, 5.537, 20.202], [-2.984, 7.711, 20.195], [2.432, 7.697, 21.346], [-1.9, 9.862, 21.356], [0.258, 3.364, 21.318], [-4.084, 5.54, 21.306], [0.278, 0.611, 22.495], [-4.047, 2.763, 22.494], [2.462, 4.994, 22.486], [-1.856, 7.159, 22.466], [-1.948, 1.72, 22.494], [-6.297, 3.894, 22.493], [0.243, 6.11, 22.478], [-4.104, 8.282, 22.472], [-4.088, 10.949, 22.499], [0.271, 8.772, 22.509], [-6.25, 6.609, 22.446], [-1.906, 4.44, 22.432], [2.421, 7.703, 23.72], [-1.909, 9.864, 23.663], [0.26, 3.347, 23.585], [-4.079, 5.498, 23.568]]}}], "notes_on_the_results": {"notes": ["the search could add or remove atoms at the chemical potentials given, as if from a reservoir, and the interface energy includes what that gained; had the two crystals been their only source, with pure elements left over, the same cells would give 1.42 J/m², or less if those elements reacted in turn", "the calculated gap is 0.2 to 0.4 eV narrower than the measured one"]}, "run_times": ["structure search with the learned potential PET-MAD (194 atoms): 1,816 s on 16 vCPUs (AMD EPYC).", "r²SCAN relaxation in our DFT code (194 atoms): 212 s on 60 vCPUs (Intel Xeon).", "r²SCAN single point in our DFT code (194 atoms): 1,508 s on 60 vCPUs (Intel Xeon)."]}